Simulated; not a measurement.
{"formula": "SrPd(SO4)2", "space_group": "R-3", "property": "Bader charges", "method": {"name": "r²SCAN, with Bader's analysis of the density", "program": "our DFT code", "known_error": "In our tests on over 100 crystals, our DFT code's and VASP's mean charges of an element differed by 0.01 e in the median, and by about 0.3 e at most, in perchlorates, where our DFT code's match a calculation with all the electrons."}, "notes": ["Sites are numbered by element in the order of the structure's list, and are given only where an element's atoms differ by 0.05 e or more.", "A Bader charge is not an oxidation state: in a salt it's usually smaller, and in an alloy it also counts how the atoms share the space.", "Our own script averages the atoms' charges, and gives any maximum of the density on a bond between two like atoms of a non-metal or metalloid to those atoms.", "The remaining notes are on the crystal's structure and ground state.", "r²SCAN can choose the wrong magnetic order, or give one to a crystal that really has none."], "caution": "The crystal's structure or ground state is in some doubt; see the notes after the results.", "values": {"mean_charges_e": {"Sr": 1.73, "Pd": 1.28, "S": 4.05, "O": -1.39}, "charges_of_unlike_sites_e": {"O1": -1.44, "O2": -1.37}, "mean_basin_volumes_Å3": {"Sr": 16.9, "Pd": 14.4, "S": 3.5, "O": 13.6}}, "structure": {"cell": {"a": 4.862, "c": 21.516}, "sites": [["Sr", "3a", 0, 0, 0], ["Pd", "3b", 0, 0, 0.5], ["S", "6c", 0, 0, 0.2504], ["O", "6c", 0, 0, 0.3193], ["O", "18f", 0.0142, 0.2971, 0.7707]], "relaxed_in": "r²SCAN", "starting_structure": "a calculated one from the Alexandria database"}, "ground_state": {"method": "r²SCAN", "program": "our DFT code", "energy_above_hull_meV_per_atom": 39, "magnetic_order": "antiferromagnetic"}, "notes_on_the_results": {"notes": ["The remaining notes are on the crystal's structure and ground state.", "Without a U, the gap in r²SCAN of a compound with moments on an open d shell can be several times too narrow."]}, "run_times": {"this_property": ["Our DFT code, r²SCAN single point with Bader charges (24 atoms, 128 k-points, spin-polarised): 34 s on 16 vCPUs (AMD EPYC)."]}}